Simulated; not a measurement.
{"property": "capture of carriers at a defect's level", "host": "α-Al₂O₃", "formula": "Al2O3", "space_group": "R-3c", "defect": "Tc on a site of Al", "symbol": "Tc_Al", "level": "(-1/-2)", "series": ["Capture at the levels of Tc_Al in α-Al₂O₃", "Capture at the (-1/-2) level of Tc_Al in α-Al₂O₃, alone and with a neighbouring defect", "Capture at the (-1/-2) level of defects on a site of Al in α-Al₂O₃", "Capture at the (-1/-2) level of Tc on a cation's site, in several hosts"], "method": "Every value is calculated by DFT, and not measured, in our plane-wave PAW DFT code. Each is under its method's name: the screened hybrid HSE06; DD-r²SCAN, which is r²SCAN with a share of 1/ε∞ = 0.322 of unscreened exact exchange; the middle-range hybrid HISS; or plain r²SCAN, whose gap is too narrow. The cell has 190 sites, on r²SCAN's lattice, with one mean-value k-point and smooth cutoffs centred on 510 eV (HSE06 and HISS) and 540 eV (DD-r²SCAN and r²SCAN). Each charge's start came from a search of many sites, shapes and spins in r²SCAN and HSE06. HSE06 relaxed those starts. To find two states that a downhill path joins, one charge's structure is then given the other charge and relaxed. Each method relaxed both states at those spins, and followed each along the line through the minima, with closed shells kept unpolarised. Lower electronic states were searched for at both minima's structures, and not at the other points. The points take a looser SCF tolerance than the default, which moved a test's energy by under 0.2 meV. Where the carrier leaves its orbital on the defect, the difference of the two curves is extended as a straight line. Levels have Kumagai and Oba's correction (Phys. Rev. B 89, 195205), and count from that method's own band edges. The ions beyond the cell are added, as a second vibration that a point charge displaces, to the relaxation energies, Huang–Rhys factors, light, barriers and cross-sections. Cross-sections follow Alkauskas, Yan and Van de Walle (Phys. Rev. B 90, 075202), on each method's anharmonic curves. All take HSE06's electron–phonon coupling with the bands within 26 meV of the edge, uncorrected for the cell's charge, and a point charge's Sommerfeld factor at HSE06's harmonic mean mass. That analysis is by our own code. There is no spin–orbit coupling, dispersion term, vibrational entropy or narrowing of the gap by vibrations.", "lab_check": {"result": "This kind missed most of the marks that were set before it was compared with measurements. Only its levels passed. The figures are HSE06's, mostly for Si, Ge and GaN, and no gate oxide or silicon nitride was checked.", "levels": "Passed in HSE06 and DD-r²SCAN, and missed in the other two. 55 of 57 were found, and missed by 0.13 eV on average (10% of the gap), and by up to 0.67. DD-r²SCAN's missed by 0.13, HISS's by 0.18 and r²SCAN's by 0.28. Differences within a host missed by 0.14 eV, which is 90% of their mean size, though those over 0.2 eV had the right sign in 93% of pairs. The only three in oxides (Ga₂O₃ and ZnO) were all about 0.4 eV too shallow (34 to 71% of their depth). HSE06's gaps of GaN and AlN are 8% too narrow, and the other hybrids' 5 to 16% too wide. Oxides' gaps may be further off.", "relaxation_energies": "Missed. 20 were too large by 0.17 eV on average (53% of the measured mean), as an offset and not a factor, and the other hybrids' were larger still. In GaN about 0.07 eV of that comes from how the measured ones are defined. Changes within a host were good to 28%, and those over 0.1 eV had the right sign in 96% of pairs. Ten phonon energies were 37% too low, largely as they leave out the ions beyond the cell.", "light": "Missed. All 16 energies were too low, by 0.45 eV on average (17%; DD-r²SCAN's missed by 12% and HISS's by 11%) and by up to 1.3 in ZnO, though changes over 0.2 eV within a host all had the right sign. Ten widths in GaN were within 11% on average, but their order was unreliable.", "cross_sections": "Missed badly. 30 of 44 got a value. The 16 that release under three times their relaxation energy were off by a median factor of 10, and by up to 10⁵. The other 14 were off by a median factor of about 6,000, and by up to 10¹⁰ or more, nearly all too low, as were all 7 at attractive centres.", "barriers": "Missed. The cross-sections' own had a value for only 11, which missed by 0.02 eV on average, or as much as their size. Of the 16 classical barriers on the curves, 8 were under 0.1 eV, and the rest were 0.12 to 2.3 eV. So a high barrier or a small cross-section here doesn't show that the real capture is slow."}, "known_error": "A random sample, of 69 levels of 25 defects, was repeated in HSE06 in a cell about twice as large, at one k-point. In gaps over 2 eV the levels moved by 0.3% of the gap on average, the relaxation energies by 1.5% of their mean and the barriers by 5% of theirs. In narrower gaps those were 1.3%, 7% and 27%, the last mostly in a few cases. Cross-sections typically moved under twofold, but at worst by over 10⁵ (in Ge). By the later, fuller set of those repeats, about one in nine distances between the minima, and one in seven Huang–Rhys factors, moved by 10% or more. Searching 26 crossings in all coordinates changed their barriers by about 20% of their mean, and lowered 5 by over 0.1 eV. In a small cell, VASP's HSE06 repeated 172 sums of the two relaxation energies to 0.3% of their mean in the wider gaps, and to 0.5% in the narrower. In one more it ended in another electronic state, and was 55% higher. A barrier that rests on an extended curve is rough. Searching 47 defects again, with three times the random moves, found a state that was over 0.1 eV lower at 5 of their 154 stable charges (3%), all in oxides.", "definitions": "Q is the mass-weighted distance along the straight line from the higher charge's minimum (x = 0) to the lower's (x = 1). A charge's relaxation energy is its energy at the other's structure above its own minimum. Its phonon energy is from the cell's curvature along Q about that minimum, and its Huang–Rhys factor counts the phonons in its relaxation. A barrier on the curves is the least classical energy at which the two states meet, with the carrier at its band's edge. Tunnelling or a crossing off the line can make a real activation energy far lower, and a repulsive centre's field adds to it. Marcus's is (released − λ)²/4λ, for the mean relaxation energy λ, where the two are within twofold. A capture is inverted if it releases more than the final charge's relaxation energy. Light's energies are vertical ones, between the level and that band's edge. They're given where they lie in the gap and both charges keep the carrier on the defect, and don't show that it glows. A width is at half height, for a Gaussian. It takes one vibration along the line for all those in the cell, and so is narrower than they would give wherever soft and stiff ones both take part. A cross-section is for direct capture by many phonons alone, into one final structure, and is the coefficient over √(3kT/m), with the density-of-states mass. It leaves out capture through excited or hydrogen-like states, other vibrations, Auger capture and light, so a real one can be far larger. The carrier is taken to be in its band, though many oxides trap holes by themselves. A host's atom between the sites, with an empty site beside it, has sometimes just swung aside by about 1 Å, with its bonds whole. A small v is a vacancy.", "notes_with_values_in_HSE06_unless_they_name_another_method": ["Some of these results are doubtful; see the notes after them."], "band_gap_eV": {"HSE06": 8.11, "DD-r²SCAN": 10.15, "HISS": 9.45, "r²SCAN": 7.15}, "level_above_valence_band_eV": {"HSE06": 6.84, "DD-r²SCAN": 8.05, "HISS": 7.63, "r²SCAN": 6.07}, "distance_between_the_minima_u½Å": {"HSE06": 1.52, "DD-r²SCAN": 1.52, "HISS": 1.47, "r²SCAN": 1.58}, "longest_move_of_an_atom_Å": {"HSE06": 0.1, "DD-r²SCAN": 0.1, "HISS": 0.1, "r²SCAN": 0.1}, "part_of_each_relaxation_energy_from_ions_beyond_the_cell_eV": 0.39, "states": [{"charge": -1, "net_spin_μB": 1, "structure_in_HSE06": "One Tc lies on a 6-fold site of Al, with 6 O at 2.07 to 2.10 Å and 1 Al at 2.65 Å.", "relaxation_energy_eV": {"HSE06": 1.28, "DD-r²SCAN": 1.33, "HISS": 1.32, "r²SCAN": 1.27}, "phonon_energy_meV": {"HSE06": 57, "DD-r²SCAN": 58, "HISS": 60, "r²SCAN": 54}, "Huang_Rhys_factor": {"HSE06": 19.0, "DD-r²SCAN": 20.0, "HISS": 19.0, "r²SCAN": 20.0}}, {"charge": -2, "net_spin_μB": 0, "structure_in_HSE06": "One Tc lies on a 6-fold site of Al, with 6 O at 2.14 Å and 4 Al at 2.49 to 2.67 Å.", "relaxation_energy_eV": {"HSE06": 1.19, "DD-r²SCAN": 1.25, "HISS": 1.24, "r²SCAN": 1.18}, "phonon_energy_meV": {"HSE06": 55, "DD-r²SCAN": 56, "HISS": 58, "r²SCAN": 53}, "Huang_Rhys_factor": {"HSE06": 18.0, "DD-r²SCAN": 19.0, "HISS": 18.0, "r²SCAN": 19.0}}], "electron_capture": {"reaction": "Tc_Al(-1) + e⁻ → Tc_Al(-2)", "centre": "repulsive", "energy_released_eV": {"HSE06": 1.27, "DD-r²SCAN": 2.1, "HISS": 1.81, "r²SCAN": 1.08}, "barrier_on_the_curves_eV": {"HSE06": 0.0, "HISS": 0.07, "r²SCAN": 0.0}, "Marcus's_barrier_eV": {"HSE06": 0.0, "DD-r²SCAN": 0.13, "HISS": 0.06, "r²SCAN": 0.0}, "emitted_light_eV": {"HSE06": 0.08, "DD-r²SCAN": 0.86, "HISS": 0.57}, "absorbed_light_that_frees_the_carrier_eV": {"HSE06": 2.55, "DD-r²SCAN": 3.44, "HISS": 3.13, "r²SCAN": 2.35}, "direct_multiphonon_cross_section_at_300_K_cm²": {"HSE06": 3.1e-18, "DD-r²SCAN": 1.6e-19, "HISS": 7.6e-19, "r²SCAN": 3.1e-18}, "its_range_among_the_hybrids_in_decades": 1.3, "in_HSE06": {"coupling_eV_per_u½Å": 0.011, "coupling_taken_at": "Tc_Al(-2)", "Sommerfeld_factor_at_300_K": 0.011, "coefficient_at_300_K_cm³_per_s": 5.8e-11, "cross_section_cm²": {"150 K": 8.5e-19, "450 K": 5e-18}, "its_activation_energy_near_300_K_eV": 0.04}}, "hole_capture": {"reaction": "Tc_Al(-2) + h⁺ → Tc_Al(-1)", "centre": "attractive", "energy_released_eV": {"HSE06": 6.84, "DD-r²SCAN": 8.05, "HISS": 7.63, "r²SCAN": 6.07}, "barrier_rests_on_an_extended_curve_in": "HSE06, DD-r²SCAN, HISS and r²SCAN", "barrier_on_the_curves_eV": {"HSE06": "over 2.5", "DD-r²SCAN": "over 2.5", "HISS": "over 2.5", "r²SCAN": "over 2.5"}, "Marcus's_barrier_eV": {"HSE06": "over 2.5", "DD-r²SCAN": "over 2.5", "HISS": "over 2.5", "r²SCAN": "over 2.5"}, "emitted_light_eV": {"HSE06": 5.57, "DD-r²SCAN": 6.71, "HISS": 6.31, "r²SCAN": 4.8}, "its_width_at_0_K_eV": {"HSE06": 0.72, "DD-r²SCAN": 0.74, "HISS": 0.74, "r²SCAN": 0.71}, "absorbed_light_that_frees_the_carrier_eV": {"HSE06": 8.03, "DD-r²SCAN": 9.29, "HISS": 8.87}, "doubts_on_the_cross_section": "In HSE06 the capture releases over three times its relaxation energy, where one vibration gives far too little, and other routes usually take over. An attractive centre often captures much faster through its hydrogen-like states.", "direct_multiphonon_cross_section_at_300_K_cm²": {"HSE06": "under 1e-24", "DD-r²SCAN": "under 1e-24", "HISS": "under 1e-24", "r²SCAN": "under 1e-24"}, "in_HSE06": {"coupling_eV_per_u½Å": 0.058, "coupling_taken_at": "Tc_Al(-1)", "Sommerfeld_factor_at_300_K": 31.0}}, "agreement_between_methods": {"the_level_lies": {"in the gap's upper half": "HSE06, DD-r²SCAN, HISS and r²SCAN"}, "the_lower_barrier_on_the_curves_is": {"the electron's": "HSE06, DD-r²SCAN, HISS and r²SCAN"}, "the_electron's_capture_is": {"inverted": "HSE06, DD-r²SCAN and HISS", "not inverted": "r²SCAN"}, "the_hole's_capture_is": {"inverted": "HSE06, DD-r²SCAN, HISS and r²SCAN"}, "range_of_λ_among_the_hybrids_as_percent_of_its_mean": 4}, "atoms_in_HSE06": {"orbital_that_takes_the_carrier": "By Löwdin's projections at x = 0.5 and one k-point, which can make like atoms differ, it has 87% on Tc1 (mostly d), and 0% on the half of the atoms that is furthest from the defect.", "bonds_and_near_distances_that_change_most_Å_from_-1_to_-2": ["O1–Tc1 2.074 → 2.144", "O2–Tc1 2.074 → 2.144", "O3–Tc1 2.074 → 2.144", "Al2–O7 2.018 → 2.081", "O8–Al1 2.018 → 2.081", "Al3–O9 2.018 → 2.081"], "columns": "atom | place at x = 0, in Å from the defect's middle | move to x = 1, in Å | moments at x = 0 and 1, in μB | Bader charges likewise", "nearest_atoms": ["Tc1 | 0.00 0.00 0.00 | 0.00 0.00 -0.09 | 0.81 0.00 | 1.22 0.62", "O1 | -0.81 1.66 0.94 | 0.00 0.01 0.03 | 0.02 0.00 | -1.64 -1.68", "O2 | -1.03 -1.53 0.94 | -0.01 -0.01 0.03 | 0.02 0.00 | -1.64 -1.68", "O3 | 1.84 -0.13 0.94 | 0.01 -0.01 0.03 | 0.02 0.00 | -1.64 -1.68", "O4 | 0.79 -1.33 -1.42 | 0.04 -0.06 -0.07 | 0.02 0.00 | -1.63 -1.67", "O5 | -1.55 -0.02 -1.42 | -0.07 0.00 -0.07 | 0.02 0.00 | -1.63 -1.67", "O6 | 0.76 1.35 -1.42 | 0.03 0.06 -0.07 | 0.02 0.00 | -1.63 -1.67", "Al1 | -2.36 -1.36 -0.44 | 0.06 0.04 0.01 | 0.01 0.00 | 2.59 2.59", "Al2 | 0.00 2.72 -0.44 | 0.00 -0.07 0.01 | 0.01 0.00 | 2.59 2.59", "Al3 | 2.36 -1.36 -0.44 | -0.06 0.03 0.01 | 0.01 0.00 | 2.59 2.59", "O7 | -0.73 4.08 0.87 | 0.00 0.01 0.01 | 0.00 0.00 | -1.72 -1.72", "O8 | -3.17 -2.67 0.87 | -0.01 -0.01 0.01 | 0.00 0.00 | -1.72 -1.72", "O9 | 3.89 -1.41 0.87 | 0.01 -0.01 0.01 | 0.00 0.00 | -1.72 -1.72"]}, "curves_in_HSE06": {"columns": "x | Q in u½Å | the cell's energy in eV above its own minimum, of Tc_Al(-1) | of Tc_Al(-2). Brackets mark a point that the curve leaves out, as one charge's electrons are changing their state there or before it, and a dash one that wasn't obtained.", "points": ["-1.72 | -2.61 | 2.599 | (5.288)", "-1.26 | -1.91 | 1.399 | (3.831)", "-0.83 | -1.25 | 0.599 | 2.585", "-0.40 | -0.60 | 0.140 | 1.540", "0.00 | 0.00 | 0.000 | 0.798", "0.25 | 0.38 | 0.055 | 0.452", "0.50 | 0.76 | 0.220 | 0.202", "0.75 | 1.14 | 0.495 | 0.051", "1.00 | 1.52 | 0.881 | 0.000", "1.41 | 2.14 | 1.762 | 0.144", "1.84 | 2.79 | 2.997 | 0.605", "2.28 | 3.45 | (4.260) | 1.406", "2.73 | 4.13 | – | 2.607"]}, "host_crystal": {"primitive_cell_Å": ["-4.7596 0.0000 0.0000", "2.3798 -4.1219 0.0000", "-2.3798 1.3740 4.3321"], "supercell_matrix": [[-2, -3, -1], [0, 2, -1], [3, 0, -1]], "nearest_image_Å": 12.7, "means_over_directions_in_r²SCAN": {"optical_permittivity": 3.1, "static_permittivity": 10.1, "mean_longitudinal_optical_phonon_meV": 108}, "masses_of_one_band_and_valley_in_HSE06": {"electron": {"density_of_states": 0.38, "harmonic_mean": 0.38}, "hole": {"density_of_states": 2.1, "harmonic_mean": 0.9}}}, "notes_on_the_results": {"notes_with_values_in_HSE06_unless_they_name_another_method": ["At the other charge's structure Tc_Al(-1) has a lower electronic state than the one whose values are given: by 0.07 eV in HSE06 (net spin 1 μB), 0.08 eV in DD-r²SCAN (net spin 1 μB), 0.06 eV in HISS (net spin 1 μB) and 0.09 eV in r²SCAN (net spin 1 μB)."]}, "run_times": ["HSE06 relaxation and search for lower electronic states in our DFT code, 3 runs (190 atoms): 26 to 96 s each on one H100.", "HSE06 in our DFT code: both charges' relaxations, the points of both curves, and the searches for lower electronic states (190 atoms): 190 s on one H100.", "HSE06 relaxation of the perfect supercell, and band edges in the primitive cell, in our DFT code (190 atoms): 22 s on one H200.", "HSE06 electron–phonon couplings with the band edges in our DFT code (190 atoms): 124 s on one H100.", "DD-r²SCAN in our DFT code: both charges' relaxations, the points of both curves, and the searches for lower electronic states (190 atoms): 306 s on one H100.", "DD-r²SCAN relaxation of the perfect supercell, and band edges in the primitive cell, in our DFT code (190 atoms): 14 s on one H200.", "HISS in our DFT code: both charges' relaxations, the points of both curves, and the searches for lower electronic states (190 atoms): 283 s on one H100.", "HISS relaxation of the perfect supercell, and band edges in the primitive cell, in our DFT code (190 atoms): 28 s on one H200.", "r²SCAN in our DFT code: both charges' relaxations, the points of both curves, and the searches for lower electronic states (190 atoms): 834 s on 32 vCPUs (AMD EPYC 9755).", "r²SCAN relaxation of the perfect supercell, and band edges in the primitive cell, in our DFT code (190 atoms): 12 s on 32 vCPUs (AMD EPYC)."]}